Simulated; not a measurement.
{"formula": "CuMgF4", "space_group": "I4/mcm", "property": "relaxed structure and formation energy", "method": {"name": "r²SCAN", "program": "dft", "known_error": "On oxides and halides in our tests, it missed measured formation enthalpies by 0.07 eV per atom and volumes by 1% on average. Its competing phases and elements may have used any of our builds. Put on one zero, their energies agreed within 0.13 meV per atom in nine of ten, but about one magnetic run in fifty ended in another state."}, "notes": ["A learned potential took the relaxation's first steps, and DFT finished it. No distortion of lower symmetry was looked for, except any that an order of spins or orbitals brings, so the crystal may be unstable against one.", "The hull is built from a list of measured and predicted phases of these elements, in the same method. Most of those were relaxed by a learned potential and then loosely by DFT, which in a few left the potential's cell as it was.", "In our tests the cohesive energies of 22 transition metals missed by 0.4 eV per atom on average, and a compound carries its elements' errors in proportion.", "The formation energy is relative to fcc Cu, hcp Mg and F₂ molecules.", "Our list of phases has no other structure of this formula, so none was compared.", "The relaxed crystal is itself among the listed phases, one from the Materials Project.", "Its gap is called direct or indirect in the zone of the magnetic cell, which is twice as large as the crystal's primitive cell and folds its bands.", "r²SCAN can choose the wrong magnetic order, or give one to a crystal that really has none."], "caution": "Some of these results are doubtful; see the notes after them.", "structure": {"cell": {"a": 5.015, "c": 9.913}, "sites": [["Cu", "4d", 0, 0.5, 0], ["Mg", "4a", 0, 0, 0.25], ["F", "16l", 0.1908, 0.6908, 0.1343]], "relaxed_in": "r²SCAN", "before_relaxation": {"source": "a calculated one from the Materials Project", "space_group": "I4/mcm", "cell": {"a": 5.099, "c": 10.052}, "sites": [["Cu", "4d", 0, 0.5, 0], ["Mg", "4a", 0, 0, 0.25], ["F", "16l", 0.1881, 0.6881, 0.1365]]}}, "values": {"formation_energy_eV_per_atom": -2.757, "energy_above_hull_meV_per_atom": 77, "cohesive_energy_eV_per_atom": 4.28, "band_gap_eV": 2.1, "gap_is_direct": false, "least_direct_gap_eV": 2.12, "density_g_per_cm3": 4.36, "volume_Å3_per_atom": 10.39, "magnetic_order": "antiferromagnetic", "kind_of_order_is_decided_in_this_method": true, "net_moment_μB_per_formula_unit": 0.0, "dimensions_of_bonding": 3, "is_polar": false, "nearest_neighbours_Å": {"Cu–F": 1.9, "Mg–F": 2.15}, "neighbours": {"Cu": "8 F (4 at 1.90 and 4 at 2.57 Å) [CuF₄ square]", "Mg": "8 F at 2.15 Å", "F": "2 Cu at 1.90 and 2.57 Å and 2 Mg at 2.15 Å"}, "shortest_distances_of_other_pairs_Å": {"Cu–Mg": 3.53, "Cu–Cu": 3.55, "Mg–Mg": 3.55}, "lowest_mixture_of_other_formulas": [{"formula": "CuF2", "space_group": "P2_1/c", "share_of_atoms": 0.5, "formation_energy_eV_per_atom": -1.833, "structure_is_from": "the Materials Project"}, {"formula": "MgF2", "space_group": "P4_2/mnm", "share_of_atoms": 0.5, "formation_energy_eV_per_atom": -3.835, "structure_is_from": "the Materials Project"}], "energy_above_that_mixture_meV_per_atom": 77}, "notes_on_the_results": {"notes": ["Through its 8 F, Cu shares edges with 4 Cu and 8 Mg. Through its 8 F, Mg shares edges with 8 Cu and 4 Mg.", "Without a U, the gap in r²SCAN of a compound with moments on an open d shell can be several times too narrow."]}, "run_times": {"relaxation_and_ground_state": ["The learned potential PET-MAD, first guess at the structure, which DFT may not use (12 atoms): 18 s on 4 vCPUs (Intel Xeon).", "r²SCAN single point, 12 runs: from 5 s (12 atoms, 75 k-points, light settings) to 13 s (12 atoms, 288 k-points, spin-polarised) on 4 vCPUs (AMD EPYC), summing to 1.7 min.", "r²SCAN single point (24 atoms, 144 k-points, spin-polarised): 8 s on 16 vCPUs (AMD EPYC).", "r²SCAN relaxation (12 atoms, 75 k-points, spin-polarised, 6 steps): 14 s on 4 vCPUs (AMD EPYC).", "r²SCAN single point with band energies, 2 runs (24 atoms, 144 k-points, spin-polarised): 9 s (bands at 23 k-points) and 14 s (bands at 44 k-points) on 16 vCPUs (AMD EPYC).", "Together these used 17 vCPU-minutes."]}}